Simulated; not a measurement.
{"material": "amorphous Al₂O₃ on monolayer WSe₂", "family": "amorphous insulators on monolayer channels", "design": {"channel": "WSe2", "host": "Al", "guest": null, "share": 0.4, "nitrogen": 0}, "what": "one periodic stack of amorphous Al₂O₃ and monolayer WSe₂, with two interfaces", "formula": "Al58W12H8O91Se24", "method": "A stack is periodic, with one perfect trigonal prismatic sheet of 12 formula units between the two faces of a film of the insulator. The film was melted and quenched alone by the learned potential PET-MAD, with every mass set to 25 u, and four hydrogens on each face, which extra anions balance (two H₂O in an oxide). Restraints kept it within 21 Å, the anions apart, and each hydrogen on an anion near its face. That potential, with D3's dispersion, laid the sheet on the film and set the stack's height. Then r²SCAN+rVV10 relaxed its atoms for up to about eight steps at Γ, and r²SCAN at one other k-point lined up the sheet and the film's middle by the potentials at their atoms. The insulator's edges are medians over 6 cells of the glass alone, which PET-MAD quenched and r²SCAN relaxed. They are from PBE0 with 1/ε∞ of exact exchange, in one snapshot of PET-MAD's zero-point and 300 K vibrations. The sheet is cut from the 2H crystal, as r²SCAN+rVV10 relaxes that. Its edges are the free sheet's in HSE06, each moved as spin–orbit coupling moves r²SCAN's. The code is our DFT code, but for the crystal, the spin–orbit shifts and the glass's ε∞, which are VASP's.", "check_against_measurements": {"summary": "This method failed its check, against 20 barriers for holes by photoemission on MoS₂ and WS₂ of one or more layers. A change of insulator was 1.31 eV off (root mean square), where 0.5 was allowed and predicting no change gives 1.28. The values were 1.0 eV off, and the worst, one each of TiO₂ and ZnO, 2.5 eV. Three changes of channel on silica were 0.95 eV off, against 0.57. Six conduction edges by internal photoemission were from 0.4 eV too low to 1.4 eV too high. These figures are from before hydrogen was tethered to the anions in the melt. The channel's gap, which the barrier for electrons subtracts, is unchecked, as are the density, the permittivity and the bonds.", "properties": {}}, "caveats": ["The barriers rest on the dipoles of the film's faces, which the potential and the assumed amount of hydrogen set, and the standard errors leave that out. The potential feels no long-range field, and nothing keeps a film unpolarised. So a stack's barriers are for the film's middle, between faces whose own can differ by 2 eV. An insulator that is grown on a sheet may meet it quite differently, and its screening of the sheet's gap isn't included.", "A stack has a gap if r²SCAN gives it over 0.3 eV at its one k-point. The others are averaged in, and the mean is unsound if they are the majority.", "By our own rule, a cell is partly crystallised if its cations' strongest Bragg peak is over half a perfect crystal's. Glassy ones have 0.15 to 0.4 of it, and some lie between.", "The hybrid's gaps of these glasses can miss those of real films by about 2 eV either way. Silica's is 9.9 eV against a measured 8.9 (Afanas'ev and Stesmans, 2000).", "The quick quench leaves defects in some films, such as molecules of water, or silicon with under four anions."], "this_stack": {"electron_barrier_ev": 1.401, "hole_barrier_ev": 4.086, "r2scan_gap_at_one_k_point_ev": 2.264}, "mean_of_all_stacks": {"electron_barrier_ev": 1.333, "hole_barrier_ev": 4.154, "percent_with_a_gap": 100.0}, "partly_crystallised": false, "strongest_bragg_peak_of_the_cations": 0.331, "closest_pair_across_without_hydrogen": {"atoms": "Se–O", "angstrom": 3.0}, "hydrogens_on_no_anion": 0, "quench_ps": 13.8, "structure_from_learned_potential": {"lattice_angstrom": [[11.424, 0.0, 0.0], [-5.712, 9.894, 0.0], [0.0, 0.0, 25.705]], "sites_fractional": [["W", 0.1525, 0.6576, 0.0665], ["Se", 0.8198, 0.3238, 0.0014], ["Se", 0.8195, 0.3255, 0.1304], ["W", 0.3197, 0.991, 0.0662], ["Se", 0.9866, 0.6587, 0.0015], ["Se", 0.9854, 0.6563, 0.1312], ["W", 0.1531, 0.1572, 0.0667], ["Se", 0.8192, 0.825, 0.0046], ["Se", 0.8197, 0.8248, 0.131], ["W", 0.3195, 0.491, 0.0669], ["Se", 0.9853, 0.1564, 0.0026], ["Se", 0.9878, 0.159, 0.1317], ["W", 0.486, 0.8245, 0.067], ["Se", 0.153, 0.4906, 0.002], ["Se", 0.1522, 0.4909, 0.1313], ["W", 0.4855, 0.3228, 0.0661], ["Se", 0.1523, 0.9905, 0.0016], ["Se", 0.1544, 0.9915, 0.1314], ["W", 0.6508, 0.6563, 0.0673], ["Se", 0.3194, 0.3243, 0.0021], ["Se", 0.3199, 0.324, 0.1313], ["W", 0.8192, 0.9928, 0.0677], ["Se", 0.486, 0.6574, 0.0024], ["Se", 0.4852, 0.6575, 0.132], ["W", 0.6525, 0.1575, 0.0663], ["Se", 0.3197, 0.8237, 0.0018], ["Se", 0.3186, 0.8242, 0.1313], ["W", 0.8195, 0.491, 0.0658], ["Se", 0.4863, 0.1571, 0.0011], ["Se", 0.4859, 0.1573, 0.1313], ["W", 0.9879, 0.8244, 0.0671], ["Se", 0.6524, 0.4917, 0.0016], ["Se", 0.6517, 0.4882, 0.1304], ["W", 0.9859, 0.324, 0.0666], ["Se", 0.6532, 0.9903, 0.0022], ["Se", 0.6519, 0.992, 0.1319], ["Al", 0.1181, 0.2766, 0.4543], ["O", 0.5302, 0.0167, 0.8436], ["O", 0.9591, 0.2654, 0.6669], ["O", 0.792, 0.1606, 0.3531], ["O", 0.3437, 0.9465, 0.5554], ["O", 0.7505, 0.9493, 0.647], ["Al", 0.681, 0.6201, 0.297], ["Al", 0.7427, 0.5482, 0.8149], ["Al", 0.6178, 0.2114, 0.8411], ["Al", 0.2038, 0.8487, 0.431], ["O", 0.7515, 0.9636, 0.8162], ["Al", 0.1982, 0.4585, 0.3582], ["O", 0.4541, 0.1823, 0.8316], ["O", 0.7411, 0.7, 0.5885], ["O", 0.1957, 0.1982, 0.4095], ["O", 0.4547, 0.5547, 0.7372], ["O", 0.8493, 0.821, 0.8897], ["Al", 0.6433, 0.6197, 0.733], ["O", 0.8078, 0.6409, 0.4127], ["Al", 0.4276, 0.379, 0.5125], ["O", 0.4704, 0.4978, 0.462], ["O", 0.5033, 0.8871, 0.5822], ["O", 0.8464, 0.751, 0.3196], ["O", 0.7176, 0.3195, 0.6802], ["O", 0.5662, 0.1425, 0.3121], ["Al", 0.445, 0.5642, 0.3221], ["O", 0.2659, 0.707, 0.6192], ["O", 0.9687, 0.1139, 0.317], ["O", 0.426, 0.2581, 0.703], ["O", 0.7879, 0.1573, 0.7347], ["Al", 0.0715, 0.0627, 0.2866], ["O", 0.2005, 0.2997, 0.7109], ["Al", 0.9067, 0.7968, 0.3829], ["O", 0.0283, 0.3897, 0.3342], ["O", 0.3055, 0.397, 0.3336], ["O", 0.0771, 0.7469, 0.5919], ["O", 0.5255, 0.9219, 0.4843], ["Al", 0.0407, 0.6987, 0.525], ["O", 0.0485, 0.7556, 0.739], ["O", 0.6918, 0.6726, 0.8029], ["O", 0.0742, 0.8611, 0.3989], ["O", 0.586, 0.5921, 0.3634], ["O", 0.2108, 0.4545, 0.4266], ["O", 0.0254, 0.4417, 0.8646], ["O", 0.8864, 0.9318, 0.5649], ["Al", 0.3189, 0.076, 0.7129], ["O", 0.5083, 0.4456, 0.568], ["Al", 0.8494, 0.0928, 0.6871], ["Al", 0.1339, 0.3297, 0.6505], ["Al", 0.9063, 0.3763, 0.5064], ["Al", 0.0444, 0.0711, 0.5538], ["Al", 0.8038, 0.8383, 0.828], ["Al", 0.9446, 0.7742, 0.261], ["Al", 0.8744, 0.0752, 0.3909], ["O", 0.466, 0.7897, 0.7829], ["O", 0.6881, 0.7509, 0.4714], ["O", 0.9266, 0.9554, 0.4016], ["O", 0.2314, 0.1303, 0.3072], ["O", 0.1753, 0.0348, 0.5679], ["Al", 0.5746, 0.8915, 0.8344], ["O", 0.1667, 0.0497, 0.7398], ["O", 0.3745, 0.9852, 0.7534], ["Al", 0.1245, 0.3595, 0.8448], ["O", 0.3294, 0.6237, 0.3371], ["O", 0.1476, 0.2937, 0.9012], ["Al", 0.5212, 0.2522, 0.4389], ["Al", 0.8415, 0.1384, 0.7966], ["O", 0.7893, 0.2365, 0.8326], ["Al", 0.134, 0.9088, 0.6168], ["O", 0.001, 0.5243, 0.6685], ["O", 0.9787, 0.5264, 0.546], ["O", 0.2846, 0.9691, 0.6552], ["O", 0.7471, 0.2356, 0.5116], ["O", 0.3023, 0.8395, 0.3844], ["Al", 0.8313, 0.8431, 0.632], ["O", 0.6317, 0.4357, 0.2897], ["Al", 0.6614, 0.0918, 0.4757], ["Al", 0.3848, 0.8418, 0.7358], ["Al", 0.1008, 0.025, 0.4331], ["O", 0.4678, 0.2746, 0.3754], ["Al", 0.047, 0.7881, 0.8089], ["O", 0.0523, 0.7123, 0.2671], ["O", 0.5691, 0.8999, 0.3719], ["O", 0.2606, 0.4941, 0.817], ["O", 0.4238, 0.2234, 0.4981], ["Al", 0.9724, 0.8806, 0.7235], ["O", 0.0021, 0.9011, 0.6531], ["O", 0.0265, 0.2156, 0.8009], ["O", 0.0029, 0.9381, 0.2424], ["O", 0.7829, 0.7601, 0.6997], ["Al", 0.6299, 0.5858, 0.4308], ["Al", 0.9011, 0.3348, 0.3869], ["O", 0.9179, 0.4451, 0.4419], ["O", 0.195, 0.754, 0.4884], ["O", 0.9438, 0.0364, 0.7213], ["O", 0.953, 0.8726, 0.7944], ["O", 0.545, 0.6239, 0.2684], ["Al", 0.3348, 0.5979, 0.6033], ["O", 0.9479, 0.4491, 0.76], ["O", 0.2636, 0.3676, 0.5108], ["Al", 0.3526, 0.6087, 0.7714], ["Al", 0.6059, 0.3005, 0.3315], ["O", 0.1418, 0.4637, 0.6], ["O", 0.5852, 0.141, 0.424], ["Al", 0.7977, 0.4855, 0.4188], ["O", 0.6754, 0.4835, 0.7528], ["Al", 0.0804, 0.5886, 0.6082], ["Al", 0.3725, 0.8933, 0.6207], ["O", 0.5123, 0.6816, 0.625], ["O", 0.9764, 0.2395, 0.4142], ["O", 0.875, 0.2459, 0.2391], ["Al", 0.3044, 0.2481, 0.3553], ["O", 0.4744, 0.8898, 0.6776], ["O", 0.2445, 0.6677, 0.7368], ["Al", 0.3495, 0.5532, 0.4703], ["Al", 0.6065, 0.0688, 0.3616], ["O", 0.7496, 0.0187, 0.443], ["Al", 0.3847, 0.8202, 0.5251], ["Al", 0.304, 0.0571, 0.5232], ["Al", 0.8739, 0.3472, 0.6999], ["Al", 0.8081, 0.7809, 0.5249], ["Al", 0.8858, 0.4286, 0.8265], ["Al", 0.5765, 0.8558, 0.6345], ["O", 0.4418, 0.7026, 0.4325], ["O", 0.3169, 0.4467, 0.6389], ["Al", 0.6094, 0.3699, 0.6996], ["O", 0.9218, 0.6159, 0.827], ["Al", 0.0977, 0.1571, 0.7495], ["Al", 0.9199, 0.2306, 0.3003], ["Al", 0.3845, 0.4034, 0.6944], ["Al", 0.3986, 0.7681, 0.3773], ["O", 0.5708, 0.7892, 0.8842], ["Al", 0.0645, 0.6107, 0.7279], ["O", 0.2365, 0.0024, 0.4618], ["O", 0.7157, 0.3971, 0.8461], ["O", 0.7698, 0.381, 0.364], ["Al", 0.582, 0.5742, 0.6101], ["O", 0.7849, 0.6487, 0.234], ["O", 0.6437, 0.4239, 0.4507], ["O", 0.0936, 0.2139, 0.5948], ["O", 0.9349, 0.7532, 0.5028], ["Al", 0.3675, 0.0077, 0.8234], ["O", 0.5744, 0.4972, 0.6711], ["O", 0.024, 0.322, 0.5056], ["Al", 0.1364, 0.3512, 0.5529], ["Al", 0.6067, 0.8479, 0.4449], ["O", 0.063, 0.1068, 0.4876], ["O", 0.3496, 0.6385, 0.5315], ["O", 0.2057, 0.8765, 0.8373], ["H", 0.7454, 0.6738, 0.2062], ["H", 0.6555, 0.4296, 0.2542], ["H", 0.7944, 0.1731, 0.2242], ["H", 0.1401, 0.7657, 0.2823], ["H", 0.7795, 0.7977, 0.9152], ["H", 0.1658, 0.2206, 0.9005], ["H", 0.0905, 0.5331, 0.8747], ["H", 0.4942, 0.7012, 0.8902]]}, "structure_after_r2scan": {"lattice_angstrom": [[11.424, 0.0, 0.0], [-5.712, 9.894, 0.0], [0.0, 0.0, 25.705]], "sites_fractional": [["W", 0.1332, 0.6455, 0.0607], ["Se", 0.8, 0.3124, 0.9956], ["Se", 0.7998, 0.3125, 0.1253], ["W", 0.3003, 0.9793, 0.06], ["Se", 0.967, 0.6456, 0.9954], ["Se", 0.9675, 0.6456, 0.1259], ["W", 0.1327, 0.1449, 0.0608], ["Se", 0.7985, 0.8126, 0.998], ["Se", 0.8008, 0.8135, 0.1254], ["W", 0.3, 0.479, 0.0611], ["Se", 0.9654, 0.1445, 0.996], ["Se", 0.9674, 0.1468, 0.1264], ["W", 0.4669, 0.8122, 0.061], ["Se", 0.1337, 0.4789, 0.9959], ["Se", 0.133, 0.479, 0.1259], ["W", 0.4672, 0.3116, 0.061], ["Se", 0.133, 0.9791, 0.9951], ["Se", 0.1351, 0.9791, 0.1253], ["W", 0.6316, 0.644, 0.0616], ["Se", 0.3013, 0.3122, 0.9967], ["Se", 0.2998, 0.3117, 0.126], ["W", 0.7996, 0.981, 0.0616], ["Se", 0.4664, 0.645, 0.9962], ["Se", 0.4657, 0.6454, 0.1265], ["W", 0.6326, 0.1453, 0.0606], ["Se", 0.3005, 0.8117, 0.9955], ["Se", 0.2997, 0.8128, 0.1255], ["W", 0.8004, 0.4797, 0.0606], ["Se", 0.4671, 0.1463, 0.9951], ["Se", 0.466, 0.1444, 0.1257], ["W", 0.9683, 0.8124, 0.0608], ["Se", 0.6331, 0.4791, 0.9959], ["Se", 0.6331, 0.4773, 0.126], ["W", 0.9669, 0.312, 0.0607], ["Se", 0.6335, 0.9791, 0.9959], ["Se", 0.6322, 0.9796, 0.1263], ["Al", 0.1272, 0.2818, 0.4559], ["O", 0.5265, 0.01, 0.8479], ["O", 0.9628, 0.2723, 0.6665], ["O", 0.8044, 0.1529, 0.3545], ["O", 0.3457, 0.9505, 0.558], ["O", 0.7523, 0.9519, 0.647], ["Al", 0.6894, 0.6233, 0.2944], ["Al", 0.7376, 0.542, 0.8164], ["Al", 0.6139, 0.2072, 0.8429], ["Al", 0.2056, 0.8516, 0.4331], ["O", 0.7563, 0.9698, 0.8131], ["Al", 0.2068, 0.4633, 0.359], ["O", 0.45, 0.1768, 0.8344], ["O", 0.7424, 0.7028, 0.59], ["O", 0.2051, 0.204, 0.4104], ["O", 0.4557, 0.5562, 0.7381], ["O", 0.896, 0.8093, 0.8798], ["Al", 0.6446, 0.6199, 0.7347], ["O", 0.8143, 0.6461, 0.4117], ["Al", 0.4345, 0.3825, 0.513], ["O", 0.4766, 0.502, 0.4629], ["O", 0.5048, 0.8896, 0.5849], ["O", 0.8521, 0.7564, 0.318], ["O", 0.7225, 0.3267, 0.6785], ["O", 0.574, 0.1426, 0.3155], ["Al", 0.4535, 0.5689, 0.3227], ["O", 0.2694, 0.7106, 0.6205], ["O", 0.0102, 0.1673, 0.2831], ["O", 0.4277, 0.2585, 0.7047], ["O", 0.7888, 0.1619, 0.7328], ["Al", 0.0953, 0.0831, 0.2747], ["O", 0.2033, 0.3019, 0.7115], ["Al", 0.9104, 0.8036, 0.3811], ["O", 0.0357, 0.3979, 0.3379], ["O", 0.3147, 0.4024, 0.3351], ["O", 0.0816, 0.7512, 0.5938], ["O", 0.5221, 0.9231, 0.4873], ["Al", 0.0427, 0.7006, 0.5276], ["O", 0.0416, 0.7573, 0.7447], ["O", 0.6904, 0.6677, 0.8048], ["O", 0.0757, 0.8668, 0.4015], ["O", 0.5932, 0.5984, 0.3638], ["O", 0.2174, 0.4575, 0.4276], ["O", 0.0174, 0.4309, 0.8659], ["O", 0.8909, 0.9342, 0.566], ["Al", 0.32, 0.0769, 0.7163], ["O", 0.514, 0.4496, 0.5686], ["Al", 0.8524, 0.0985, 0.6856], ["Al", 0.1367, 0.3323, 0.6517], ["Al", 0.912, 0.3806, 0.5095], ["Al", 0.0473, 0.0746, 0.5542], ["Al", 0.7945, 0.8342, 0.833], ["Al", 0.9545, 0.7768, 0.2607], ["Al", 0.8687, 0.0764, 0.4023], ["O", 0.4661, 0.7882, 0.7862], ["O", 0.6923, 0.7548, 0.4727], ["O", 0.9321, 0.9671, 0.3967], ["O", 0.2403, 0.1336, 0.3078], ["O", 0.1782, 0.0385, 0.569], ["Al", 0.5836, 0.896, 0.8343], ["O", 0.168, 0.0521, 0.7415], ["O", 0.373, 0.9835, 0.7571], ["Al", 0.1225, 0.3579, 0.8445], ["O", 0.3386, 0.6294, 0.3384], ["O", 0.1431, 0.2865, 0.8998], ["Al", 0.5288, 0.2571, 0.4392], ["Al", 0.8421, 0.1421, 0.7945], ["O", 0.7828, 0.2333, 0.8308], ["Al", 0.1379, 0.9133, 0.6185], ["O", 0.0049, 0.532, 0.6717], ["O", 0.9829, 0.5296, 0.5491], ["O", 0.2872, 0.9719, 0.6577], ["O", 0.7528, 0.2396, 0.5158], ["O", 0.3024, 0.8377, 0.387], ["Al", 0.8331, 0.8451, 0.634], ["O", 0.6551, 0.4434, 0.2908], ["Al", 0.659, 0.0938, 0.4818], ["Al", 0.3844, 0.8413, 0.7392], ["Al", 0.1076, 0.0309, 0.4326], ["O", 0.4775, 0.2802, 0.3754], ["Al", 0.0283, 0.7922, 0.8181], ["O", 0.0474, 0.6991, 0.271], ["O", 0.5757, 0.9035, 0.3774], ["O", 0.2605, 0.4905, 0.8175], ["O", 0.4304, 0.2269, 0.4986], ["Al", 0.9725, 0.8793, 0.7252], ["O", 0.003, 0.8986, 0.6546], ["O", 0.0253, 0.2188, 0.7992], ["O", 0.0252, 0.9394, 0.2398], ["O", 0.7806, 0.7597, 0.7002], ["Al", 0.6359, 0.59, 0.4307], ["Al", 0.9116, 0.3395, 0.3897], ["O", 0.9253, 0.4498, 0.4447], ["O", 0.1974, 0.7574, 0.491], ["O", 0.9489, 0.043, 0.7176], ["O", 0.9426, 0.8793, 0.7931], ["O", 0.5496, 0.6223, 0.2681], ["Al", 0.3373, 0.6005, 0.6053], ["O", 0.9468, 0.448, 0.7618], ["O", 0.2686, 0.3688, 0.5116], ["Al", 0.3525, 0.6079, 0.7731], ["Al", 0.6174, 0.3036, 0.3321], ["O", 0.1451, 0.4676, 0.6021], ["O", 0.5926, 0.1442, 0.4269], ["Al", 0.8059, 0.4911, 0.4201], ["O", 0.6736, 0.4805, 0.7537], ["Al", 0.0838, 0.5932, 0.6113], ["Al", 0.3756, 0.8969, 0.6237], ["O", 0.5143, 0.6837, 0.6265], ["O", 0.9827, 0.242, 0.4173], ["O", 0.8356, 0.2903, 0.2549], ["Al", 0.3122, 0.2521, 0.3554], ["O", 0.4751, 0.8894, 0.6808], ["O", 0.2433, 0.6693, 0.7401], ["Al", 0.3541, 0.5554, 0.472], ["Al", 0.6177, 0.0724, 0.3644], ["O", 0.7502, 0.02, 0.4525], ["Al", 0.382, 0.8208, 0.5281], ["Al", 0.3082, 0.0613, 0.5248], ["Al", 0.8769, 0.3519, 0.7005], ["Al", 0.8103, 0.7824, 0.527], ["Al", 0.8816, 0.4267, 0.8279], ["Al", 0.5778, 0.8574, 0.637], ["O", 0.4439, 0.705, 0.4351], ["O", 0.3206, 0.4479, 0.6392], ["Al", 0.6108, 0.3708, 0.6997], ["O", 0.9152, 0.6085, 0.8287], ["Al", 0.0977, 0.1577, 0.7496], ["Al", 0.9265, 0.2498, 0.2968], ["Al", 0.3863, 0.4045, 0.6956], ["Al", 0.4032, 0.7714, 0.3797], ["O", 0.6292, 0.8017, 0.8765], ["Al", 0.0616, 0.6153, 0.7327], ["O", 0.241, 0.0063, 0.4633], ["O", 0.7095, 0.3921, 0.8484], ["O", 0.7759, 0.3767, 0.3682], ["Al", 0.5841, 0.5762, 0.6117], ["O", 0.7946, 0.6546, 0.2325], ["O", 0.6503, 0.4292, 0.4514], ["O", 0.0974, 0.2175, 0.5952], ["O", 0.9336, 0.7498, 0.5048], ["Al", 0.3598, 0.002, 0.8276], ["O", 0.5749, 0.4976, 0.6721], ["O", 0.0312, 0.3281, 0.5073], ["Al", 0.1438, 0.3577, 0.5546], ["Al", 0.6057, 0.8492, 0.4492], ["O", 0.0643, 0.1074, 0.4873], ["O", 0.352, 0.6397, 0.5332], ["O", 0.1954, 0.8781, 0.8413], ["H", 0.7579, 0.6752, 0.2024], ["H", 0.7043, 0.4428, 0.26], ["H", 0.7519, 0.2182, 0.2415], ["H", 0.1402, 0.7483, 0.2815], ["H", 0.8692, 0.7685, 0.9133], ["H", 0.183, 0.2301, 0.8988], ["H", 0.0655, 0.5028, 0.8907], ["H", 0.5706, 0.7176, 0.8937]]}, "definitions": "The barrier for holes is the channel's valence edge less the insulator's, and that for electrons is the insulator's conduction edge less the channel's. By our own rule, the glass's valence edge passes over one filled level for every 20 anions, which in oxides usually puts it 0.2 to 0.7 eV under the highest, and with nitrogen can put it further. Its conduction edge passes over up to as many empty levels that are spread over fewer than ten atoms.", "run_times": ["r²SCAN and HSE06 on the channel in our DFT code, 2 runs (3 to 12 atoms): 24 to 45 s each on 16 vCPUs (AMD EPYC, Intel Xeon).", "melt, quench and vibrations of the glass with PET-MAD, 6 runs (125 atoms): 1,840 to 2,189 s each on 4 vCPUs (Intel Xeon).", "r²SCAN relaxation of the glass in our DFT code, 6 runs (125 atoms): 111 to 282 s each on 16 vCPUs (AMD EPYC, Intel Xeon).", "levels of the glass in our DFT code, once with HSE06 and twice with dielectric-dependent PBE0, 6 runs (125 atoms): 141 to 354 s each on 16 vCPUs (AMD EPYC, Intel Xeon).", "melt and quench of the film with PET-MAD, 16 runs (157 atoms): 1,715 to 5,771 s each on 4 vCPUs (AMD EPYC).", "relaxation of the sheet on the film with PET-MAD and D3, 16 runs (193 atoms): 597 to 921 s each on 4 vCPUs (AMD EPYC).", "r²SCAN+rVV10 relaxation of the stack in our DFT code, 16 runs (193 atoms): 70 to 779 s each on 16 vCPUs (AMD EPYC, Intel Xeon)."]}